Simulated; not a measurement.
{"formula": "PbNbS2", "space_group": "P6_3/mmc", "property": "electric field gradients and quadrupole couplings", "method": {"name": "r²SCAN", "program": "dft", "known_error": "In our tests on 74 crystals, 83 quadrupole couplings of various elements lay typically 10% from the measured ones, and within 25% four times in five, though small ones can be far off."}, "notes": ["The gradients are for atoms at rest. Vzz is the tensor's principal value of largest size. A coupling is the size of eQVzz/h, for the isotope's tabulated quadrupole moment Q (Stone, IAEA, INDC(NDS)-0833, 2021).", "Spin–orbit coupling is left out, which can move the gradients at and beside Pb. In our tests it moved some heavy elements' by next to nothing, and Bi's in Bi₂Se₃ by over half.", "We haven't compared a gradient at Pb with measurement, so the known error doesn't cover it."], "caution": "Some of these results are doubtful; see the notes after them.", "structure": {"cell": {"a": 3.379, "c": 17.85}, "sites": [["Pb", "2a", 0, 0, 0], ["Nb", "2c", "1/3", "2/3", 0.25], ["S", "4e", 0, 0, 0.1639]], "relaxed_in": "r²SCAN", "starting_structure": "a calculated one from the Materials Project"}, "values": {"sites": {"Pb": {"Vzz_1e21_V_per_m2": 39.5, "asymmetry": 0.0}, "Nb": {"Vzz_1e21_V_per_m2": -4.43, "asymmetry": 0.0, "Vzz_axis": "along c", "isotope": "93Nb", "quadrupole_coupling_size_MHz": 34.2, "highest_NQR_line_MHz": 5.71}, "S": {"Vzz_1e21_V_per_m2": 0.79, "asymmetry": 0.0, "isotope": "33S", "quadrupole_coupling_size_MHz": 1.33, "highest_NQR_line_MHz": 0.664}}}, "ground_state": {"method": "r²SCAN", "program": "dft", "energy_above_hull_meV_per_atom": 0, "magnetic_order": "none"}, "notes_on_the_results": {"notes": ["By Löwdin's projections, Nb's d orbitals hold 4.14 electrons, and dxy + dx²−y² − (dxz + dyz)/2 − dz² is 0.00, with z along the axis of Vzz. These counts move charge from anions to cations, so they compare only between sites with like neighbours, and to about 0.03 electron. A positive imbalance makes Vzz more positive, but uneven p orbitals, which aren't counted, often outweigh it.", "At Pb and S, a coarser mesh of k-points may change the gradient by up to a quarter, or by 0.04 × 10²¹ V/m² where it is small.", "The remaining notes are on the crystal's structure and ground state.", "Spin–orbit coupling takes the ground state's density of states at the Fermi level from 0.30 to 0.43 per eV per atom."]}, "run_times": {"this_property": ["r²SCAN single point with electric field gradients (8 atoms, 2,880 k-points): 8 s on 16 vCPUs (AMD EPYC).", "r²SCAN single point with electric field gradients (8 atoms, 1,444 k-points): 14 s on 4 vCPUs (AMD EPYC).", "r²SCAN single point (8 atoms, 675 k-points): 10 s on 4 vCPUs (AMD EPYC).", "Together these used 3.7 vCPU-minutes."]}}